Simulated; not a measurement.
{"formula": "CaMnTi8(PO4)12", "space_group": "R-3", "property": "electric field gradients and quadrupole couplings", "method": {"name": "r²SCAN+U (U = 1.7 eV on Mn and 1.4 eV on Ti)", "program": "dft", "known_error": "In our tests on 74 crystals, none a known magnet or with a U, 83 quadrupole couplings lay typically 10% from the measured ones, but small ones can be far off, and in four salts with nearly degenerate d orbitals Fe's Mössbauer splittings were mostly 1.6 to 3 times too large."}, "notes": ["The gradients are for atoms at rest. Vzz is the tensor's principal value of largest size. A coupling is the size of eQVzz/h, for the isotope's tabulated quadrupole moment Q (Stone, IAEA, INDC(NDS)-0833, 2021). A site's number counts its element's sites in the structure's order.", "The gradients are those of the magnetic state, whose order, uneven filling of the orbitals or slight distortion can give a site a gradient or an asymmetry that the structure's symmetry forbids. Where it makes a site's atoms differ, the largest is given. An NQR line leaves out the hyperfine field of that order, which would split it.", "The remaining notes are on the crystal's structure and ground state.", "In our tests on oxides of divalent Mn or Ni, the gap in r²SCAN with a U was mostly too narrow, by up to 1.8 eV.", "r²SCAN+U can choose the wrong magnetic order, or give one to a crystal that really has none."], "caution": "Some of these results are doubtful; see the notes after them.", "values": {"sites": {"Ca": {"Vzz_1e21_V_per_m2": -4.89, "asymmetry": 0.0, "isotope": "43Ca", "quadrupole_coupling_size_MHz": 4.82, "highest_NQR_line_MHz": 1.03}, "Mn": {"Vzz_1e21_V_per_m2": -4.76, "asymmetry": 0.0, "Vzz_axis": "along c", "isotope": "55Mn", "quadrupole_coupling_size_MHz": 38.0, "highest_NQR_line_MHz": 11.4}, "Ti1": {"Vzz_1e21_V_per_m2": 0.25, "asymmetry": 0.0, "isotope": "49Ti", "quadrupole_coupling_size_MHz": 1.51, "highest_NQR_line_MHz": 0.324}, "Ti2": {"Vzz_1e21_V_per_m2": 1.35, "asymmetry": 0.0, "isotope": "49Ti", "quadrupole_coupling_size_MHz": 8.06, "highest_NQR_line_MHz": 1.73}, "Ti3": {"Vzz_1e21_V_per_m2": 1.27, "asymmetry": 0.0, "isotope": "49Ti", "quadrupole_coupling_size_MHz": 7.59, "highest_NQR_line_MHz": 1.63}, "Ti4": {"Vzz_1e21_V_per_m2": -0.47, "asymmetry": 0.0, "isotope": "49Ti", "quadrupole_coupling_size_MHz": 2.83, "highest_NQR_line_MHz": 0.607}, "P1": {"Vzz_1e21_V_per_m2": 1.14, "asymmetry": 0.9}, "P2": {"Vzz_1e21_V_per_m2": -1.33, "asymmetry": 0.91}, "O1": {"Vzz_1e21_V_per_m2": 9.59, "asymmetry": 0.08, "isotope": "17O", "quadrupole_coupling_size_MHz": 5.94, "highest_NQR_line_MHz": 1.78}, "O2": {"Vzz_1e21_V_per_m2": 9.75, "asymmetry": 0.05, "isotope": "17O", "quadrupole_coupling_size_MHz": 6.03, "highest_NQR_line_MHz": 1.81}, "O3": {"Vzz_1e21_V_per_m2": 9.55, "asymmetry": 0.4, "isotope": "17O", "quadrupole_coupling_size_MHz": 5.91, "highest_NQR_line_MHz": 1.72}, "O4": {"Vzz_1e21_V_per_m2": 9.04, "asymmetry": 0.66, "isotope": "17O", "quadrupole_coupling_size_MHz": 5.6, "highest_NQR_line_MHz": 1.57}, "O5": {"Vzz_1e21_V_per_m2": 9.74, "asymmetry": 0.13, "isotope": "17O", "quadrupole_coupling_size_MHz": 6.03, "highest_NQR_line_MHz": 1.8}, "O6": {"Vzz_1e21_V_per_m2": 9.57, "asymmetry": 0.14, "isotope": "17O", "quadrupole_coupling_size_MHz": 5.92, "highest_NQR_line_MHz": 1.77}, "O7": {"Vzz_1e21_V_per_m2": 9.27, "asymmetry": 0.17, "isotope": "17O", "quadrupole_coupling_size_MHz": 5.74, "highest_NQR_line_MHz": 1.71}, "O8": {"Vzz_1e21_V_per_m2": 9.62, "asymmetry": 0.1, "isotope": "17O", "quadrupole_coupling_size_MHz": 5.95, "highest_NQR_line_MHz": 1.78}}}, "structure": {"cell": {"a": 8.506, "c": 42.999}, "sites": [["Ca", "3a", 0, 0, 0], ["Mn", "3b", 0, 0, 0.5], ["Ti", "6c", 0, 0, 0.075], ["Ti", "6c", 0, 0, 0.1826], ["Ti", "6c", 0, 0, 0.3205], ["Ti", "6c", 0, 0, 0.4276], ["P", "18f", 0.0037, 0.2871, 0.6253], ["P", "18f", 0.008, 0.2907, 0.1273], ["O", "18f", 0.0168, 0.1948, 0.0976], ["O", "18f", 0.0078, 0.8154, 0.405], ["O", "18f", -0.0037, 0.8186, 0.0438], ["O", "18f", 0.0153, 0.836, 0.5394], ["O", "18f", 0.0277, 0.1996, 0.1561], ["O", "18f", 0.0592, 0.2099, 0.6524], ["O", "18f", 0.0397, 0.2037, 0.7928], ["O", "18f", 0.0605, 0.213, 0.2966]], "relaxed_in": "r²SCAN+U (U = 1.7 eV on Mn and 1.4 eV on Ti)", "starting_structure": "a calculated one from the Materials Project"}, "ground_state": {"method": "r²SCAN+U", "program": "dft", "energy_above_hull_meV_per_atom": 0, "magnetic_order": "ferromagnetic", "kind_of_order_is_decided_in_this_method": false}, "notes_on_the_results": {"notes": ["By Löwdin's projections, Mn's d orbitals hold 5.16 electrons, and dxy + dx²−y² − (dxz + dyz)/2 − dz² is −0.02, with z along the axis of Vzz. These counts move charge from anions to cations, so they compare only between sites with like neighbours, and to about 0.03 electron. A positive imbalance makes Vzz more positive, but uneven p orbitals, which aren't counted, often outweigh it.", "Where the asymmetry is near 1, Vzz's sign and axis say little.", "The remaining notes are on the crystal's structure and ground state.", "The magnetic order is undecided, since the lowest states are too close to rank with confidence. The spins lie 8.5 Å or more apart and hardly couple, so they would be paramagnetic at all but the lowest temperatures."]}, "run_times": {"this_property": ["r²SCAN+U single point with electric field gradients (70 atoms, 50 k-points, spin-polarised): 2.0 min on 16 vCPUs (Intel Xeon).", "r²SCAN+U single point (70 atoms, 50 k-points, spin-polarised): 57 s on 16 vCPUs (AMD EPYC).", "Together these used 47 vCPU-minutes."]}}